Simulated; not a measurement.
{"formula": "CaHfO3", "space_group": "Imma", "property": "relaxed structure and formation energy", "method": {"name": "r²SCAN", "program": "dft", "known_error": "On oxides and halides in our tests, it missed measured formation enthalpies by 0.07 eV per atom and volumes by 1% on average. Its competing phases and elements may have used any of our builds. Put on one zero, their energies agreed within 0.13 meV per atom in nine of ten, but about one magnetic run in fifty ended in another state."}, "notes": ["A learned potential took the relaxation's first steps, and DFT finished it. No distortion of lower symmetry was looked for, except any that an order of spins or orbitals brings, so the crystal may be unstable against one.", "The values with spin–orbit coupling rest on a further run, with no atom moved. All the others leave it out.", "The hull is built from a list of measured and predicted phases of these elements, in the same method. Most of those were relaxed by a learned potential and then loosely by DFT, which in a few left the potential's cell as it was.", "In our tests the cohesive energies of 22 transition metals missed by 0.4 eV per atom on average, and a compound carries its elements' errors in proportion.", "A label such as O1 counts that element's sites, in the structure's order.", "The formation energy is relative to fcc Ca, hcp Hf and O₂ molecules.", "The gap in r²SCAN is typically 20 to 30% too narrow, by our tests."], "values": {"formation_energy_eV_per_atom": -3.628, "energy_above_hull_meV_per_atom": 25, "cohesive_energy_eV_per_atom": 7.02, "band_gap_eV": 4.6, "gap_is_direct": true, "least_direct_gap_eV": 4.6, "density_g_per_cm3": 6.88, "volume_Å3_per_atom": 12.87, "magnetic_order": "none", "formation_energy_with_spin_orbit_eV_per_atom": -3.626, "band_gap_with_spin_orbit_eV": 4.57, "least_direct_gap_with_spin_orbit_eV": 4.57, "dimensions_of_bonding": 3, "is_polar": false, "nearest_neighbours_Å": {"Hf–O": 2.07, "Ca–O": 2.32}, "neighbours": {"Ca": "7 O (1 at 2.32, 4 at 2.43 and 2 at 2.96 Å) [5 more O at 3.26 to 3.33 Å]", "Hf": "6 O (4 at 2.07 and 2 at 2.09 Å) [HfO₆ octahedron]", "O1": "2 Hf at 2.09 Å (145° apart) and 3 Ca (1 at 2.32 and 2 at 2.96 Å)", "O2": "2 Hf at 2.07 Å (152° apart) and 2 Ca at 2.43 Å"}, "shortest_distances_of_other_pairs_Å": {"Ca–Hf": 3.35, "Ca–Ca": 3.83, "Hf–Hf": 3.99}, "lowest_mixture_of_other_formulas": [{"formula": "Ca2HfO4", "space_group": "Pbam", "share_of_atoms": 0.583, "formation_energy_eV_per_atom": -3.527, "structure_is_from": "the Materials Project"}, {"formula": "Ca2Hf7O16", "space_group": "R-3", "share_of_atoms": 0.417, "formation_energy_eV_per_atom": -3.739, "structure_is_from": "the Materials Project"}], "energy_above_that_mixture_meV_per_atom": -13}, "measured": ["Measured on CaHfO3 (Pnma): formation enthalpy -433 kcal/mol (298 K)."], "structure": {"cell": {"a": 5.72, "b": 7.972, "c": 5.645}, "sites": [["Ca", "4e", 0, 0.25, 0.4762], ["Hf", "4a", 0, 0, 0], ["O", "4e", 0, 0.25, 0.887], ["O", "8g", 0.25, 0.0629, 0.25]], "relaxed_in": "r²SCAN", "before_relaxation": {"source": "a calculated one from the Alexandria database", "space_group": "Imma", "cell": {"a": 5.754, "b": 8.022, "c": 5.671}, "sites": [["Ca", "4e", 0, 0.25, 0.4763], ["Hf", "4a", 0, 0, 0], ["O", "4e", 0, 0.25, 0.8883], ["O", "8g", 0.25, 0.0618, 0.25]]}}, "notes_on_the_results": {"notes": ["Through its 7 O, Ca shares edges with 4 Ca and 6 Hf, and corners with 2 Ca and 2 Hf. Through its 6 O, Hf shares edges with 6 Ca, and corners with 2 Ca and 6 Hf (Hf–O–Hf 145 to 152°).", "The crystal lies 25 meV per atom above another structure of this formula, one from the Materials Project in space group Pnma. That structure has a formation energy of −3.654 eV per atom and 12.7 Å³ per atom, and is listed with 20 atoms in its primitive cell. On its own mesh of k-points, that structure's gap is 5.0 eV in r²SCAN.", "No moments survive from a start with parallel spins.", "The band gap is direct, at Γ."]}, "run_times": {"relaxation_and_ground_state": ["The learned potential PET-MAD, first guess at the structure, which DFT may not use (10 atoms): 11 s on 4 vCPUs (Intel Xeon).", "r²SCAN single point, 3 runs (10 atoms): from 6 s (48 k-points) to 22 s (4×4×4 k-mesh, spin-polarised) on 4 vCPUs, summing to 43 s.", "r²SCAN relaxation (10 atoms, 4×4×4 k-mesh, 5 steps): 9 s on 4 vCPUs (AMD EPYC).", "r²SCAN single point with band energies, 2 runs (10 atoms, 4×4×4 k-mesh): 7 s (bands at 4 k-points) and 16 s (bands at 94 k-points) on 4 vCPUs (AMD EPYC).", "r²SCAN+SOC single point with band energies (10 atoms, 48 k-points, bands at 9 k-points): 14 s on 4 vCPUs (AMD EPYC).", "Together these used 6.7 vCPU-minutes."]}}